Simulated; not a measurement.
{"title": "On fluorinated bixbyite Y₂O₃(111), with 3.1 F per nm², one Y atom takes 3 HCOO in exchange for the surface's halide", "sort": "ligand exchange", "process": "A model of a step in thermal atomic layer etching. Materials and reagents are varied systematically, so this pair needn't be a known or workable etch.", "surface": "fluorinated bixbyite Y₂O₃(111), with 3.1 F per nm². The reacting atom is one of the top Y atoms, chosen for its bonds to F. It starts with 3 O and 3 F as neighbours, of which no F is terminal.", "notation": "Each energy is that of its equation's right side less the left, so it's negative where energy is released. What isn't in square brackets is a gas.", "series": [{"series": "On fluorides and fluorinated surfaces, a metal atom takes 3 HCOO in exchange for the surface's halide", "what_changes": "the surface", "here": "fluorinated bixbyite Y₂O₃(111), with 3.1 F per nm²"}, {"series": "On fluorinated bixbyite Y₂O₃(111), with 3.1 F per nm², one Y atom takes 3 of an anionic ligand in exchange for the surface's halide", "what_changes": "the ligand", "here": "HCOO"}, {"series": "On fluorinated bixbyite Y₂O₃(111), with 3.1 F per nm², one Y atom takes one HCOO after another", "what_changes": "their number", "here": 3}, {"series": "On fluorides and fluorinated surfaces, a metal atom takes as many HCOO as its valence", "what_changes": "the surface", "here": "fluorinated bixbyite Y₂O₃(111), with 3.1 F per nm²"}], "method": {"slab": "The slab was cut from the bulk crystal, with 3 trilayers, of which the lowest is held. Some of the top layer's O were each exchanged for two F, at places that were sought with the learned potential PET-MAD and ranked in r²SCAN+rVV10. Its back has the same ending, which is held too. For this record DFT relaxed all but the 43 held atoms of the slab's 126 (Y₄₈O₆₆F₁₂), in a periodic cell of 14.97 by 14.97 Å at 120° (1.94 nm²) that is 27.5 Å high.", "dft": "Plane-wave PAW DFT in our DFT code, with a cutoff of 570 eV (around which the plane waves fade out), the Γ point alone, Gaussian smearing of 0.02 eV and a dipole correction. Each gas is one molecule in a box, at the same cutoff. Structures were converged on r²SCAN+rVV10's own forces, to 0.03 eV/Å unless a doubt says otherwise, by our optimiser, in which a learned potential only chooses the next point. Each energy is then a single point with a search for lower electronic states, magnetic ones included. The values in HSE06-D3(BJ), rev-vdW-DF2, RPBE and ωB97M-V are such single points on r²SCAN+rVV10's structures, and not those methods' own minima or saddles. RPBE has no dispersion term, so can put a state that dispersion binds, as it does a large adsorbed molecule, far too high.", "search": "Each changed surface was searched with the potential PET-MAD-S 1.6, learned from r²SCAN without spin, with D3(BJ) added, in 432 to 528 relaxations from random starts, short hot dynamics, ligands placed anew and hops of anions. Only forms in which every ligand is whole and bonded to the reacting atom, and no other metal atom has moved by over 1.6 Å, were counted. Those counts include a deeper search, from new starts and with more moves of anions, for the surface with 2 HCOO on its Y atom and 2 F fewer, the surface with 3 HCOO on its Y atom and 3 F fewer and the surface without its Y atom and 3 F. The vacancy was also searched without the limit on moves, which found nothing over 0.1 eV below the given form. More starts were then made from these states' forms and their relatives' (with other ligands, or more or fewer, on this slab or a like one), and most were first relaxed and ranked with a second learned potential. Such a start led DFT to the given form of [the surface without its Y atom and 3 F]. This record's counts and times leave out that ranking, and the starts that weren't kept. Molecules' shapes and spins were searched with the learned potential OrbMol-v2. DFT relaxed the lowest one or few of each, and its own lowest is given. A lower form may exist."}, "known_errors": ["This sort missed our check against the temperatures at which chlorosilanes and TiCl₄ begin to etch fluoride powders, which tests only an order. Over 17 cases, the energy of an atom's whole removal from one flat face in r²SCAN+rVV10 put 28 of 38 like pairs (74%) in the measured order, where the mark was 75% and chance gives 50%. Those cases rest on seven slabs, and no other ligand or sort of surface was tested.", "A search with twice the effort and another seed led DFT to a form of one of the changed surfaces over 0.1 eV lower in 11 of 46 repeated cases (by up to 1.33 eV). Those repeats were made without any deeper search. On halides, slabs with 1.5 to 2.1 times the atoms changed 12 cases' energies by 0.076 eV on average (2.1% of their mean size), and by at most 0.22. VASP, on the same structures and where it found the same total moments, changed 26 cases' energies by 0.035 eV on average (1.3% of their mean size), and by at most 0.18. A finer k-mesh changed 24 cases' energies by 0.007 eV on average (0.2% of their mean size), and by at most 0.08.", "With two or more ligands on the atom, one search alone can miss a far lower form. ", "Molecules and crystals passed our check of the changes between like cases, against measured or tabulated enthalpies, which include the vibrations that these energies lack. r²SCAN+rVV10's mean errors, with their shares of the enthalpies' mean size, were 0.17 eV (5%) for 19 sublimations of halides, 0.10 eV (9%) for 13 gaseous dimers and adducts, 0.31 eV (33%) for 9 gas reactions that each exchange two to four F for Cl (half of it from InF₃ alone) and 0.33 eV (35%) for 4 reactions that form gaseous acetylacetonates. In the first two groups its values mostly lie above the enthalpies. On r²SCAN+rVV10's structures the four shares were 4, 8, 50 and 52% in HSE06-D3(BJ); 11, 10, 39 and 46% in rev-vdW-DF2; 43, 42, 41 and 53% in RPBE; 4, 5, 35 and 24% in ωB97M-V.", "Energies are electronic ones, extrapolated to no smearing, with no zero-point, thermal or entropy terms and no spin–orbit coupling. They hold for this slab and coverage, and the slab's size wasn't varied for this case.", "These are differences between minima. No barrier was calculated, nor any decomposition of the ligands, and each gas is the one written molecule, though some would condense or form larger ones."], "values": [{"quantity": "energy to take up the last ligand from its acid", "definition": "[the surface with 2 HCOO on its Y atom and 2 F fewer] + HCOOH → [the surface with 3 HCOO on its Y atom and 3 F fewer] + HF", "eV": {"r²SCAN+rVV10": 0.14, "HSE06-D3(BJ)": 0.08, "rev-vdW-DF2": 0.19, "RPBE": 0.57, "ωB97M-V": 0.11}, "agreement": "The 4 methods with dispersion agree on the sign, and span 0.11 eV, or 79% of r²SCAN+rVV10's value. RPBE, without dispersion, has the same sign as r²SCAN+rVV10."}, {"quantity": "energy for the atom to leave with its ligands", "definition": "[the surface with 3 HCOO on its Y atom and 3 F fewer] → [the surface without its Y atom and 3 F] + Y(HCOO)₃", "eV": {"r²SCAN+rVV10": 7.47, "HSE06-D3(BJ)": 7.37, "rev-vdW-DF2": 6.62, "RPBE": 4.08, "ωB97M-V": 7.78}, "agreement": "The 4 methods with dispersion agree on the sign, and span 1.16 eV, or 16% of r²SCAN+rVV10's value. RPBE, without dispersion, has the same sign as r²SCAN+rVV10."}, {"quantity": "energy for the atom to leave as its plain halide", "definition": "[the starting surface] → [the surface without its Y atom and 3 F] + YF₃", "eV": {"r²SCAN+rVV10": 8.57, "HSE06-D3(BJ)": 8.31, "rev-vdW-DF2": 7.67, "RPBE": 5.84, "ωB97M-V": 8.84}, "agreement": "The 4 methods with dispersion agree on the sign, and span 1.17 eV, or 14% of r²SCAN+rVV10's value. RPBE, without dispersion, has the same sign as r²SCAN+rVV10."}, {"quantity": "energy of the whole removal from this site", "definition": "[the starting surface] + 3 HCOOH → [the surface without its Y atom and 3 F] + Y(HCOO)₃ + 3 HF", "eV": {"r²SCAN+rVV10": 7.94, "HSE06-D3(BJ)": 7.68, "rev-vdW-DF2": 7.24, "RPBE": 5.77, "ωB97M-V": 8.16}, "agreement": "The 4 methods with dispersion agree on the sign, and span 0.92 eV, or 12% of r²SCAN+rVV10's value. RPBE, without dispersion, has the same sign as r²SCAN+rVV10."}], "notes": ["In the search for the surface with 2 HCOO on its Y atom and 2 F fewer, the learned potential met a form 0.63 eV below its own lowest, in which a ligand was no longer bonded to the reacting atom, and which DFT didn't calculate. That form was passed over, so the state may be metastable.", "In the search for the surface with 3 HCOO on its Y atom and 3 F fewer, the learned potential met a form 0.61 eV below its own lowest, in which a ligand was no longer bonded to the reacting atom, and which DFT didn't calculate. That form was passed over, so the state may be metastable."], "states": {"about": "All of these are r²SCAN+rVV10's, unless a key names another method. An atom's number is its place in the cell, and a bonded neighbour is any atom within about 1.3 times the sum of the covalent radii. A slab's gap and edges are those of the whole thin slab at its k-points, surface states and underside included, so they aren't the material's own. Where a molecule has no bound empty level, its LUMO is a state of its box. The dipole is the whole cell's, and is positive where its positive end is on top. Numbers differ from state to state. Positions are those of the reacting atom, its ligands and their bonded neighbours, or of the atoms around a vacancy, with the vacuum along +z.", "each": [{"state": "the starting surface", "formula": "Y₄₈O₆₆F₁₂", "bonded_neighbours_Å": {"Y102": "O86 2.19, O85 2.19, O84 2.19, F121 2.33, F123 2.33, F122 2.33"}, "bonds_that_tie_it_to_the_surface_Å": {"Y102": [2.19, 2.19, 2.19, 2.33, 2.33, 2.33]}, "bader_charges_e": {"Y102": 2.26}, "gap_eV": {"r²SCAN+rVV10": 4.25, "HSE06-D3(BJ)": 5.17}, "band_edges_from_the_vacuum_eV": {"r²SCAN+rVV10": {"highest_filled": -6.06, "lowest_empty": -1.8}, "HSE06-D3(BJ)": {"highest_filled": -6.75, "lowest_empty": -1.59}}, "dipole_e_Å": 0.07, "positions_Å": "O84 9.13 14.06 12.33; O85 7.61 10.98 12.33; O86 5.71 13.84 12.33; Y102 7.48 12.96 13.26; F121 7.43 14.99 14.40; F122 9.27 11.99 14.40; F123 5.75 11.90 14.40"}, {"state": "the surface with 2 HCOO on its Y atom and 2 F fewer", "formula": "Y₄₈C₂H₂O₇₀F₁₀", "other_starts_relaxed_by_dft_lie_higher_by_eV": [0.1, 0.16, 0.3], "bonded_neighbours_Å": {"Y102": "O86 2.16, O84 2.16, O85 2.18, O125 2.41, O131 2.41, F121 2.33"}, "bonds_that_tie_it_to_the_surface_Å": {"Y102": [2.16, 2.16, 2.18, 2.33]}, "ligands'_bonds_to_metal_atoms_Å": ["HCOO: O125–Y99 2.49, O125–Y102 2.41, O127–Y109 2.44", "HCOO: O129–Y110 2.44, O131–Y100 2.45, O131–Y102 2.41"], "rise_from_its_starting_place_Å": -0.07, "bader_charges_e": {"Y102": 2.22, "O125": -1.36, "O127": -1.25, "O129": -1.25, "O131": -1.36, "sum over the ligands": -1.66}, "gap_eV": {"r²SCAN+rVV10": 4.05, "HSE06-D3(BJ)": 5.18}, "dipole_e_Å": 0.13}, {"state": "the surface with 3 HCOO on its Y atom and 3 F fewer", "formula": "Y₄₈C₃H₃O₇₂F₉", "other_starts_relaxed_by_dft_lie_higher_by_eV": [0.16, 0.39, 0.39], "bonded_neighbours_Å": {"Y102": "O84 2.16, O86 2.16, O85 2.16, O134 2.41, O124 2.41, O130 2.41"}, "bonds_that_tie_it_to_the_surface_Å": {"Y102": [2.16, 2.16, 2.16]}, "ligands'_bonds_to_metal_atoms_Å": ["HCOO: O124–Y99 2.46, O124–Y102 2.41, O126–Y109 2.44", "HCOO: O128–Y110 2.44, O130–Y100 2.46, O130–Y102 2.41", "HCOO: O132–Y111 2.44, O134–Y101 2.46, O134–Y102 2.41"], "rise_from_its_starting_place_Å": -0.1, "bader_charges_e": {"Y102": 2.21, "O124": -1.36, "O126": -1.25, "O128": -1.25, "O130": -1.36, "O132": -1.25, "O134": -1.36, "sum over the ligands": -2.49}, "gap_eV": {"r²SCAN+rVV10": 3.89, "HSE06-D3(BJ)": 5.04}, "band_edges_from_the_vacuum_eV": {"r²SCAN+rVV10": {"highest_filled": -5.99, "lowest_empty": -2.1}, "HSE06-D3(BJ)": {"highest_filled": -6.66, "lowest_empty": -1.63}}, "dipole_e_Å": 0.12, "positions_Å": "O84 9.13 14.08 12.33; O85 7.63 10.97 12.33; O86 5.69 13.82 12.33; Y99 5.63 9.80 13.17; Y100 11.14 12.93 13.17; Y101 5.67 16.14 13.17; Y102 7.48 12.96 13.16; Y109 3.78 13.14 13.58; Y110 9.18 9.66 13.58; Y111 9.49 16.08 13.58; O124 6.04 11.73 14.65; C125 5.48 12.01 15.78; O126 4.47 12.69 15.88; H127 5.97 11.60 16.68; O128 9.22 10.48 15.88; C129 9.30 11.70 15.78; O130 9.27 12.33 14.65; H131 9.42 12.33 16.68; O132 8.76 15.71 15.88; C133 7.66 15.16 15.78; O134 7.13 14.82 14.65; H135 7.06 14.95 16.68"}, {"state": "HCOOH", "formula": "CH₂O₂", "bonded_neighbours_Å": {"H1": "O2 0.97"}, "bader_charges_e": {"H1": 0.59, "O4": -1.21}}, {"state": "HF", "formula": "HF", "bonded_neighbours_Å": {"H1": "F2 0.92"}, "bader_charges_e": {"H1": 0.72, "F2": -0.72}}, {"state": "the surface without its Y atom and 3 F", "formula": "Y₄₇O₆₆F₉", "other_starts_relaxed_by_dft_lie_higher_by_eV": [0.17, 0.38, 0.61], "bonded_neighbours_Å": {"O85": "Y109 2.07, Y61 2.15, Y99 2.30", "O84": "Y110 2.07, Y59 2.15, Y100 2.30", "O86": "Y108 2.07, Y60 2.15, Y101 2.31", "F121": "Y109 2.23, Y100 2.24", "F122": "Y108 2.23, Y99 2.24", "F120": "Y110 2.23, Y101 2.24", "Y110": "O84 2.07, O117 2.23, O88 2.24, O92 2.28, F120 2.23", "Y108": "O86 2.07, O119 2.23, O89 2.23, O90 2.28, F122 2.23"}, "gap_eV": {"r²SCAN+rVV10": 3.64, "HSE06-D3(BJ)": 4.48}, "dipole_e_Å": 0.29, "positions_Å": "O84 9.35 14.15 12.23; O85 7.58 10.74 12.23; O86 5.52 13.98 12.23; Y108 4.05 13.18 13.46; Y110 9.39 15.81 13.46; F120 7.50 15.48 14.60; F121 9.66 11.68 14.60; F122 5.29 11.71 14.60"}, {"state": "Y(HCOO)₃", "formula": "YC₃H₃O₆", "bonded_neighbours_Å": {"Y1": "O8 2.29, O4 2.29, O10 2.29, O12 2.29, O2 2.29, O6 2.29, C3 2.63, C7 2.63, C11 2.63"}, "bader_charges_e": {"Y1": 2.31, "O2": -1.27, "O4": -1.27, "O6": -1.27, "O8": -1.27, "O10": -1.27, "O12": -1.27}, "homo_lumo_gap_eV": {"r²SCAN+rVV10": 5.91, "HSE06-D3(BJ)": 7.29}, "positions_Å": "Y1 8.96 7.95 9.07; O2 10.90 6.78 8.67; C3 11.52 7.87 8.46; O4 10.94 8.99 8.55; H5 12.59 7.83 8.21; O6 7.74 8.51 7.21; C7 7.16 7.39 7.25; O8 7.44 6.52 8.13; H9 6.41 7.15 6.48; O10 8.11 9.47 10.57; C11 8.21 8.62 11.50; O12 8.67 7.45 11.29; H13 7.90 8.89 12.51"}, {"state": "YF₃", "formula": "YF₃", "bonded_neighbours_Å": {"Y1": "F2 1.99, F4 1.99, F3 1.99"}, "bader_charges_e": {"Y1": 2.32, "F4": -0.77}}]}, "run_times": ["r²SCAN+rVV10 relaxation in our DFT code, with the learned potential PET-MAD choosing the steps, 15 runs (122 to 135 atoms): 54 to 294 s each on 16 vCPUs (AMD EPYC, AMD EPYC 9755, Intel Xeon).", "r²SCAN+rVV10 single point in our DFT code, with a search for lower electronic states, 15 runs (122 to 135 atoms): 121 to 321 s each on 16 vCPUs (AMD EPYC, AMD EPYC 9755, Intel Xeon).", "search for low forms with the learned potential PET-MAD and D3(BJ), 9 runs (122 to 135 atoms): 1,130 to 3,834 s each on 16 vCPUs (AMD EPYC, Intel Xeon).", "search for low forms with the learned potential PET-MAD and D3(BJ) (126 atoms): 2,419 s on 32 vCPUs (AMD EPYC).", "rev-vdW-DF2 single point in our DFT code, with a search for lower electronic states, 4 runs (122 to 135 atoms): 57 to 161 s each on 16 vCPUs (AMD EPYC, AMD EPYC 9755, Intel Xeon, Intel Xeon 6975P-C).", "RPBE single point in our DFT code, with a search for lower electronic states, 4 runs (122 to 135 atoms): 65 to 110 s each on 16 vCPUs (AMD EPYC, AMD EPYC 9755, Intel Xeon).", "HSE06-D3(BJ) single point in our DFT code, with a search for lower electronic states (126 atoms): 28 s on one H200.", "ωB97M-V single point in our DFT code, with a search for lower electronic states (126 atoms): 46 s on one H200.", "HSE06-D3(BJ) single point in our DFT code, with a search for lower electronic states, 3 runs (122 to 135 atoms): 22 to 25 s each on one H100.", "ωB97M-V single point in our DFT code, with a search for lower electronic states, 3 runs (122 to 135 atoms): 58 to 64 s each on one H100.", "search for a molecule's low forms with the learned potential OrbMol-v2, 4 runs (2 to 13 atoms): 11 to 31 s each on 8 vCPUs (AMD EPYC, Intel Xeon).", "r²SCAN+rVV10 relaxation of a molecule in our DFT code, with the learned potential OrbMol-v2 choosing the steps, 4 runs (2 to 13 atoms): 12 to 26 s each on 16 vCPUs (AMD EPYC).", "r²SCAN+rVV10 single point of a molecule in our DFT code, with a search for lower electronic states, 3 runs (2 to 5 atoms): 32 to 41 s each on 8 vCPUs (AMD EPYC).", "rev-vdW-DF2 single point of a molecule in our DFT code, with a search for lower electronic states, 3 runs (2 to 5 atoms): 18 to 21 s each on 8 vCPUs (AMD EPYC).", "RPBE single point of a molecule in our DFT code, with a search for lower electronic states, 3 runs (2 to 5 atoms): 9 to 13 s each on 8 vCPUs (AMD EPYC).", "HSE06-D3(BJ) single point of a molecule in our DFT code, with a search for lower electronic states, 3 runs (2 to 5 atoms): 19 to 28 s each on 8 vCPUs (AMD EPYC).", "ωB97M-V single point of a molecule in our DFT code, with a search for lower electronic states, 3 runs (2 to 5 atoms): 66 to 103 s each on 8 vCPUs (AMD EPYC).", "r²SCAN+rVV10 single point of a molecule in our DFT code, with a search for lower electronic states (13 atoms): 43 s on 16 vCPUs (AMD EPYC).", "rev-vdW-DF2 single point of a molecule in our DFT code, with a search for lower electronic states (13 atoms): 56 s on 16 vCPUs (Intel Xeon).", "RPBE single point of a molecule in our DFT code, with a search for lower electronic states (13 atoms): 17 s on 16 vCPUs (AMD EPYC).", "HSE06-D3(BJ) single point of a molecule in our DFT code, with a search for lower electronic states (13 atoms): 70 s on 16 vCPUs (Intel Xeon).", "ωB97M-V single point of a molecule in our DFT code, with a search for lower electronic states (13 atoms): 495 s on 16 vCPUs (Intel Xeon)."]}